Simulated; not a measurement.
{"formula": "VRuB", "space_group": "P-62m", "property": "electric field gradients and quadrupole couplings", "method": {"name": "r²SCAN", "program": "dft", "known_error": "In our tests on 74 crystals, none a known magnet or with a U, 83 quadrupole couplings lay typically 10% from the measured ones, but small ones can be far off, and in four salts with nearly degenerate d orbitals Fe's Mössbauer splittings were mostly 1.6 to 3 times too large."}, "notes": ["The gradients are for atoms at rest. Vzz is the tensor's principal value of largest size. A coupling is the size of eQVzz/h, for the isotope's tabulated quadrupole moment Q (Stone, IAEA, INDC(NDS)-0833, 2021). A site's number counts its element's sites in the structure's order.", "The gradients are those of the magnetic state, whose order, uneven filling of the orbitals or slight distortion can give a site a gradient or an asymmetry that the structure's symmetry forbids. Where it makes a site's atoms differ, the largest is given. An NQR line leaves out the hyperfine field of that order, which would split it."], "caution": "Some of these results are doubtful; see the notes after them.", "structure": {"cell": {"a": 6.191, "c": 2.912}, "sites": [["V", "3f", 0.4077, 0, 0], ["Ru", "3g", 0.7423, 0, 0.5], ["B", "1a", 0, 0, 0], ["B", "2d", "1/3", "2/3", 0.5]], "relaxed_in": "r²SCAN", "starting_structure": "a guess, made by putting other elements into a known structure and scaling its cell"}, "values": {"sites": {"V": {"Vzz_1e21_V_per_m2": 2.72, "asymmetry": 0.73, "isotope": "51V", "quadrupole_coupling_size_MHz": 3.42, "highest_NQR_line_MHz": 0.692}, "Ru": {"Vzz_1e21_V_per_m2": 7.69, "asymmetry": 0.08, "isotope": "101Ru", "quadrupole_coupling_size_MHz": 85.5, "highest_NQR_line_MHz": 25.6}, "B1": {"Vzz_1e21_V_per_m2": -0.01}, "B2": {"Vzz_1e21_V_per_m2": 0.47, "asymmetry": 0.0, "Vzz_axis": "along c", "isotope": "11B", "quadrupole_coupling_size_MHz": 0.464, "highest_NQR_line_MHz": 0.232}}}, "ground_state": {"method": "r²SCAN", "program": "dft", "energy_above_hull_meV_per_atom": 94, "magnetic_order": "ferromagnetic", "kind_of_order_is_decided_in_this_method": false}, "notes_on_the_results": {"notes": ["By Löwdin's projections, B1's p orbital along the axis of Vzz holds 0.85 electrons, and the two across it 0.92 each on average; B2's p orbital along the axis of Vzz holds 0.84 electrons, and the two across it 0.96 each on average. These counts move charge from anions to cations, so they compare only between sites with like neighbours, and to about 0.03 electron. In our tests an imbalance of under 0.2 electron followed the gradient poorly.", "At V and Ru, a coarser mesh of k-points may change the gradient by up to a quarter, or by 0.04 × 10²¹ V/m² where it is small.", "At B1 the asymmetry comes out as 0.00, with Vzz along c, and 11B's coupling and highest NQR line as 0.011 and 0.006 MHz. Only Vzz is given as a value, and it shows only that the gradient is near zero, since in a metal so small a one may be mostly the k-mesh's noise.", "The remaining notes are on the crystal's structure and ground state.", "The magnetic order is undecided, since the lowest states are too close to rank with confidence. DFT often gives a metal weak moments that the real one lacks, so this one's may not be real."]}, "run_times": {"this_property": ["r²SCAN single point with electric field gradients, 2 runs (9 atoms, spin-polarised): 45 s (2,662 k-points) and 1.7 min (4,732 k-points) on 16 vCPUs.", "r²SCAN single point (9 atoms, 1,088 k-points, spin-polarised): 80 s on 4 vCPUs (AMD EPYC).", "Together these used 45 vCPU-minutes."]}}